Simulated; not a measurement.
{"formula": "Ca3Co(SeO3)4", "space_group": "I4_1/a", "property": "lattice thermal conductivity", "of": {"temperature_K": 600}, "method": {"name": "the phonons' Boltzmann equation by relaxation times, with three-phonon and isotope scattering but none by spins, and wave-like tunnelling between branches, on forces from r²SCAN+U", "program": "The DFT code and phono3py 4.13, with our own scripts for the force constants", "known_error": "In our tests near 300 K, some in PBEsol, crystals that were too anharmonic for this method or had imaginary modes came out at 0.3 to 4 times the measured value."}, "notes": ["The crystal is taken as perfectly ordered, and any mixing of its elements on one kind of site, as in a solid solution, would usually lower the conductivity, and greatly if their masses differ widely.", "The forces are those of the ferromagnetic state that was calculated, at 0 K. Heat that the spins carry is left out, and so is their scattering of phonons. That scattering would lower the lattice's part, above all where the spins are disordered. In our test at 300 K, MnF₂, MnO and MnTe, and NiO and Fe₂O₃ with a U, came out at 0.7 to 1.4 times their measured conductivities, but Cr₂O₃ at 3.4 times.", "An element's sites are numbered in the order in which the structure lists them.", "Wavevectors q are in the reciprocal axes of the conventional cell.", "The remaining notes are on the crystal's structure and ground state.", "In our tests on oxides, the gap in r²SCAN with a U missed measured ones by 0.5 eV on average, and was about as often too wide as too narrow.", "r²SCAN+U can choose the wrong magnetic order, or give one to a crystal that really has none."], "caution": "Some of these results are doubtful; see the notes after them.", "values": {"conductivity_W_per_m_K": null}, "structure": {"origin_choice": 2, "cell": {"a": 7.589, "c": 22.575}, "sites": [["Ca", "4a", 0, 0.25, 0.125], ["Ca", "8e", 0, 0.25, 0.3009], ["Co", "4b", 0, 0.25, 0.625], ["Se", "16f", 0.1689, 0.0703, 0.4414], ["O", "16f", 0.0825, 0.446, 0.8752], ["O", "16f", 0.0991, 0.0599, 0.6746], ["O", "16f", 0.1283, 0.3948, 0.0306]], "relaxed_in": "r²SCAN+U (U = 2.3 eV on Co)", "starting_structure": "a calculated one from the Materials Project"}, "ground_state": {"method": "r²SCAN+U", "program": "dft", "energy_above_hull_meV_per_atom": 0, "magnetic_order": "ferromagnetic", "kind_of_order_is_decided_in_this_method": false}, "notes_on_the_results": {"notes": ["The conductivity isn't settled, since the fitted force constants give imaginary phonons, among them one of 10i cm⁻¹ at the zone-boundary point q = (0, 0, 1) (in the Brillouin zone of I4_1/a), moving the atoms mostly perpendicular to c, with 32% of its kinetic energy on O (12% on O1 and 11% on O3), 30% on Se, 25% on Ca (22% on Ca2) and 13% on Co, so the crystal may be unstable at 0 K in this method, though the error from the fit or the k-points can be as large in a soft mode.", "With the imaginary modes simply left out, phono3py gives 0.78 W/(m K) at 600 K, as a mean over directions, with principal values from 0.72 to 0.81. That is by relaxation times and tunnelling, and without four-phonon scattering. It may be far off, and counts as no value. In our test in DFT, five real crystals with modes of up to 110i cm⁻¹ came out at 0.3 to 1.9 times their measured conductivities.", "In its harmonic spectrum, by frozen waves, a mode at Γ or on the zone's boundary is too soft, beside the calculation's noise, to be sure of its frequency or that it's real.", "The remaining notes are on the crystal's structure and ground state.", "The magnetic order is undecided, since the lowest states are too close to rank with confidence.", "The gap depends on the order: in r²SCAN+U and on the same k-points, another state, with opposed spins and no net moment, has a gap that is 0.06 eV wider."]}, "run_times": {"this_property": ["Drawing of randomly displaced supercells: 3 s on 4 vCPUs (Intel Xeon).", "r²SCAN+U single point, 40 runs (spin-polarised): from 41 s (120 atoms, 2 k-points) to 3.0 min (200 atoms, 2 k-points) on 16 vCPUs (AMD EPYC), summing to 63 min.", "PBEsol+U single point, 3 runs (40 atoms, spin-polarised): from 11 s (3×3×3 k-mesh) to 24 s (75 k-points) on 16 vCPUs (AMD EPYC), summing to 55 s.", "PBEsol+U search for the lowest filling of the orbitals (40 atoms, 9 k-points, spin-polarised, light settings): 55 s on 16 vCPUs (AMD EPYC).", "PBEsol+U relaxation (40 atoms, 3×3×3 k-mesh, spin-polarised, 5 steps): 22 s on 16 vCPUs (AMD EPYC).", "PBEsol+U single point with band energies, 3 runs (40 atoms, 75 k-points, spin-polarised): from 48 s (bands at 30 k-points) to 63 s (bands at 36 k-points) on 16 vCPUs (AMD EPYC), summing to 2.7 min.", "PBEsol+U DFPT permittivity and Born charges with their ground state (40 atoms, 3×3×3 k-mesh, spin-polarised): 15 min on 16 vCPUs (AMD EPYC).", "phono3py, harmonic phonons, after a fit of force constants to given forces (40 atoms, 150 q-points): 3.6 min on 16 vCPUs (Intel Xeon).", "phono3py, phonon Boltzmann transport by relaxation times with three-phonon scattering, after a fit of force constants to given forces (40 atoms, 150 q-points): 8.3 min on 16 vCPUs (Intel Xeon).", "Together these used 25 vCPU-hours."]}}